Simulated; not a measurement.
{"formula": "ScBr4", "space_group": "C2/m", "property": "relaxed structure and formation energy", "method": {"name": "r²SCAN+rVV10", "program": "dft", "known_error": "On layered crystals in our tests, it missed measured formation enthalpies by 0.08 eV per atom and volumes by 1.9% on average. Its competing phases and elements may have used any of our builds. Put on one zero, their energies agreed within 0.13 meV per atom in nine of ten, but about one magnetic run in fifty ended in another state."}, "notes": ["The hull is built from a list of measured and predicted phases of these elements, in the same method. Most of those were relaxed by a learned potential and then loosely by DFT, which in a few left the potential's cell as it was.", "In our tests the cohesive energies of 22 transition metals missed by 0.4 eV per atom on average, and a compound carries its elements' errors in proportion.", "A label such as Br1 counts that element's sites, in the structure's order.", "The formation energy is relative to hcp Sc (ferromagnetic in r²SCAN+rVV10, unlike the real metal; the moments lower that metal by about 40 meV per Sc atom) and solid Br₂.", "Our list of phases has no other structure of this formula, so none was compared.", "The gap of a halide in r²SCAN+rVV10 is typically 25 to 35% too narrow, by our tests."], "values": {"formation_energy_eV_per_atom": -1.509, "energy_above_hull_meV_per_atom": 54, "cohesive_energy_eV_per_atom": 3.54, "band_gap_eV": 2.07, "gap_is_direct": true, "least_direct_gap_eV": 2.07, "density_g_per_cm3": 3.39, "volume_Å3_per_atom": 35.73, "magnetic_order": "none", "dimensions_of_bonding": 2, "is_polar": false, "nearest_neighbours_Å": {"Br–Br": 2.29, "Sc–Br": 2.64}, "neighbours": {"Sc": "6 Br (2 at 2.64 and 4 at 2.65 Å) [ScBr₆ octahedron, angles 86 to 95°]", "Br1": "2 Sc at 2.65 Å (94° apart)", "Br2": "1 Br at 2.29 Å", "Br3": "2 Sc at 2.64 and 2.65 Å (93° apart)"}, "shortest_distances_of_other_pairs_Å": {"Sc–Sc": 3.84}, "lowest_mixture_of_other_formulas": [{"formula": "ScBr3", "space_group": "R-3", "share_of_atoms": 0.8, "formation_energy_eV_per_atom": -1.954, "structure_is_by_analogy": true}, {"formula": "Br2", "share_of_atoms": 0.2}], "energy_above_that_mixture_meV_per_atom": 54}, "structure": {"cell": {"a": 6.688, "b": 11.533, "c": 9.424, "beta": 100.59}, "sites": [["Sc", "4g", 0, 0.1681, 0], ["Br", "4i", 0.1045, 0, 0.8364], ["Br", "4i", 0.338, 0, 0.5238], ["Br", "8j", 0.1353, 0.3231, 0.8344]], "relaxed_in": "r²SCAN+rVV10", "before_relaxation": {"source": "a calculated one from the Open Quantum Materials Database", "space_group": "C2/m", "cell": {"a": 6.72, "b": 11.515, "c": 9.218, "beta": 98.94}, "sites": [["Sc", "4g", 0, 0.1697, 0], ["Br", "4i", 0.1072, 0, 0.8321], ["Br", "4i", 0.3437, 0, 0.5381], ["Br", "8j", 0.1441, 0.3223, 0.8298]]}}, "notes_on_the_results": {"notes": ["DFT reaches this structure both by itself and after a learned potential has taken the relaxation's first steps. No distortion of lower symmetry was looked for, except any that an order of spins or orbitals brings, so the crystal may be unstable against one.", "Through its 6 Br, Sc shares edges with 3 Sc.", "The strongest bonds, judged by their lengths, form layers and separate Br₂ groups, and the shortest contact between those is Br–Br at 3.58 Å.", "No moments survive from a start with parallel spins.", "The band gap is direct, at a point near k = (0.49, 0, 0.01). The conduction bands are as low at the zone-boundary point k = (0.5, 0.5, 0), to within 0.01 eV. Here k is in the reciprocal axes of the conventional cell."]}, "run_times": {"relaxation_and_ground_state": ["The learned potential PET-MAD, first guess at the structure, which DFT may not use (10 atoms): 19 s on 4 vCPUs (Intel Xeon).", "r²SCAN+rVV10 single point, 2 runs (10 atoms, spin-polarised): 17 s (24 k-points) and 18 s (30 k-points) on 4 vCPUs (Intel Xeon).", "r²SCAN+rVV10 relaxation, 3 runs (10 atoms): from 6 s (24 k-points, 2 steps) to 15 s (24 k-points, 11 steps) on 16 vCPUs (Intel Xeon), summing to 35 s.", "r²SCAN+rVV10 relaxation (10 atoms, 18 k-points, 6 steps): 14 s on 4 vCPUs (Intel Xeon).", "r²SCAN+rVV10 single point with band energies (10 atoms, 24 k-points, bands at 64 k-points): 9 s on 16 vCPUs (Intel Xeon).", "r²SCAN+rVV10 single point with band energies (10 atoms, 24 k-points, bands at 12 k-points): 10 s on 4 vCPUs (Intel Xeon).", "Together these used 17 vCPU-minutes."]}}